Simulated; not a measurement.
{"formula": "C4H7NO4", "space_group": "P2_1", "property": "phonon spectrum", "method": {"name": "harmonic phonons by finite displacements in r²SCAN+rVV10", "program": "The DFT code for the forces and phonopy 4.13 for the dynamical matrices, with our own scripts for the force constants, their interpolation and the sums", "known_error": "In our tests of r²SCAN on insulators without moments, the highest optical frequency at Γ, without any longitudinal shift, was typically 1.3% from the measured one (91 crystals) and the entropy at 298 K 1.2% (62), with nine in ten within about 6 and 4%, but one soft polar mode was 30% too low. Those tests had phonopy's usual interpolation, and not this one, which hasn't been tested against measurement. It's least sure for the softest sound waves, which it can make too stiff or too soft, and so for the displacements, above all in layers, chains or molecules."}, "notes": ["The force constants are from frozen waves at 8 distinct wavevectors, on a superlattice that is at least 10 Å across. One further wave was calculated apart, and the interpolation doesn't use it.", "The LO–TO splitting is from Born charges and ε∞ found by perturbation theory with r²SCAN.", "The optical frequencies at Γ are without the shift of the longitudinal modes.", "The sums over the modes are given whether or not the crystal survives to each temperature, and leave out anharmonicity and thermal expansion.", "The low modes, which move whole molecules or free atoms against one another, weren't tested against measurement.", "An instability between the calculated wavevectors could be missed, as could a weak one to a uniform strain.", "The Debye temperature is that of a Debye spectrum with the same mean frequency, and can lie far from the usual one, which rests on the sound waves.", "Wavevectors q are in the reciprocal axes of the conventional cell.", "The remaining notes are on the crystal's structure and ground state.", "In a crystal of molecules, the gap in r²SCAN+rVV10 was typically 35 to 45% narrower than by G₀W₀ in our tests."], "caution": "Some of these results are doubtful; see the notes after them.", "structure": {"cell": {"a": 5.058, "b": 6.781, "c": 7.541, "beta": 101.73}, "sites": [["C", "2a", 0.0626, 0, 0.4773], ["C", "2a", 0.1338, 0.038, 0.2922], ["C", "2a", 0.2212, 0.8432, 0.2203], ["C", "2a", 0.3043, 0.8626, 0.0403], ["H", "2a", 0.042, 0.5963, 0.8005], ["H", "2a", 0.0476, 0.7441, 0.201], ["H", "2a", 0.1827, 0.9579, 0.7924], ["H", "2a", 0.3065, 0.3091, 0.3813], ["H", "2a", 0.3884, 0.7771, 0.3154], ["H", "2a", 0.3862, 0.2357, 0.1869], ["H", "2a", 0.467, 0.6246, 0.6189], ["O", "2a", 0.1164, 0.9392, 0.9129], ["O", "2a", 0.1823, 0.477, 0.5189], ["O", "2a", 0.2574, 0.9876, 0.6104], ["O", "2a", 0.4741, 0.308, 0.9824], ["N", "2a", 0.3541, 0.186, 0.3113]], "relaxed_in": "r²SCAN+rVV10", "starting_structure": "a measured one from the Crystallography Open Database"}, "values": {"has_imaginary_modes": false, "highest_frequency_cm-1": 3185, "optical_frequencies_at_gamma_cm-1": [47, 91, 99, 105, 107, 110, 127, 139, 148, 150, 159, 165, 166, 187, 205, 224, 238, 290, 292, 371, 372, 379, 418, 457, 469, 525, 527, 558, 561, 612, 612, 669, 678, 763, 773, 783, 790, 879, 886, 912, 914, 953, 955, 1003, 1004, 1085, 1091, 1121, 1123, 1143, 1150, 1169, 1176, 1267, 1268, 1278, 1279, 1317, 1321, 1354, 1359, 1370, 1371, 1424, 1436, 1441, 1441, 1503, 1505, 1534, 1541, 1595, 1612, 1655, 1657, 1672, 1676, 1697, 1709, 2439, 2454, 3044, 3058, 3074, 3075, 3088, 3094, 3121, 3123, 3143, 3145, 3151, 3159], "highest_longitudinal_frequency_at_gamma_cm-1": 3185, "frequencies_at_zone_boundary_cm-1": {"q = (1/2, 0, 0)": [44, 77, 82, 84, 91, 96, 97, 102, 121, 138, 141, 149, 154, 161, 177, 183, 191, 200, 208, 218, 265, 311, 378, 382, 391, 404, 459, 464, 525, 527, 549, 562, 610, 611, 676, 677, 763, 773, 785, 790, 878, 880, 913, 916, 950, 953, 1000, 1009, 1087, 1092, 1120, 1124, 1146, 1152, 1172, 1178, 1264, 1267, 1279, 1286, 1318, 1321, 1356, 1359, 1374, 1374, 1424, 1437, 1439, 1440, 1500, 1508, 1563, 1566, 1591, 1640, 1653, 1658, 1677, 1680, 1710, 1720, 2438, 2447, 3050, 3052, 3074, 3075, 3089, 3091, 3124, 3126, 3146, 3146, 3153, 3171], "q = (0, 1/2, 0)": [48, 48, 68, 68, 93, 93, 110, 110, 116, 116, 134, 134, 137, 137, 174, 174, 200, 200, 245, 245, 287, 287, 374, 374, 402, 402, 463, 463, 526, 526, 561, 561, 612, 612, 674, 674, 769, 769, 787, 787, 883, 883, 913, 913, 954, 954, 1003, 1003, 1088, 1088, 1130, 1130, 1147, 1147, 1172, 1172, 1266, 1266, 1280, 1280, 1322, 1322, 1356, 1356, 1371, 1371, 1429, 1429, 1442, 1442, 1504, 1504, 1539, 1539, 1603, 1603, 1655, 1655, 1676, 1676, 1706, 1706, 2447, 2447, 3062, 3062, 3075, 3075, 3094, 3094, 3123, 3123, 3145, 3145, 3156, 3156], "q = (0, 0, 1/2)": [52, 55, 57, 71, 85, 98, 100, 106, 115, 123, 130, 141, 154, 166, 187, 194, 220, 224, 235, 246, 256, 287, 348, 350, 386, 401, 465, 487, 522, 526, 556, 568, 616, 621, 685, 700, 756, 758, 772, 783, 881, 892, 925, 932, 944, 950, 1001, 1001, 1088, 1088, 1122, 1125, 1143, 1149, 1178, 1178, 1266, 1268, 1274, 1282, 1328, 1354, 1361, 1361, 1372, 1378, 1416, 1437, 1442, 1442, 1504, 1506, 1533, 1546, 1598, 1626, 1657, 1663, 1670, 1684, 1693, 1700, 2503, 2508, 3044, 3074, 3075, 3076, 3093, 3108, 3123, 3125, 3144, 3145, 3154, 3161], "q = (1/2, 0, 1/2)": [58, 59, 65, 88, 100, 101, 112, 123, 126, 132, 141, 145, 151, 170, 194, 195, 209, 221, 230, 235, 255, 257, 350, 366, 395, 407, 455, 471, 526, 533, 550, 555, 615, 619, 691, 693, 752, 755, 773, 784, 883, 885, 927, 931, 943, 945, 1000, 1003, 1087, 1091, 1121, 1125, 1148, 1148, 1177, 1177, 1266, 1266, 1279, 1281, 1326, 1337, 1358, 1360, 1375, 1375, 1422, 1422, 1440, 1440, 1505, 1506, 1566, 1566, 1591, 1622, 1655, 1665, 1675, 1680, 1702, 1706, 2456, 2475, 3050, 3051, 3075, 3075, 3090, 3094, 3124, 3126, 3146, 3146, 3153, 3169], "q = (0, 1/2, 1/2)": [63, 63, 74, 74, 90, 90, 102, 102, 121, 121, 139, 139, 165, 165, 181, 181, 224, 224, 238, 238, 276, 276, 346, 346, 391, 391, 472, 472, 524, 524, 563, 563, 618, 618, 691, 691, 756, 756, 778, 778, 887, 887, 928, 928, 947, 947, 1000, 1000, 1087, 1087, 1128, 1128, 1146, 1146, 1176, 1176, 1266, 1266, 1279, 1279, 1342, 1342, 1357, 1357, 1372, 1372, 1424, 1424, 1441, 1441, 1504, 1504, 1541, 1541, 1605, 1605, 1660, 1660, 1673, 1673, 1701, 1701, 2486, 2486, 3057, 3057, 3075, 3075, 3101, 3101, 3123, 3123, 3145, 3145, 3157, 3157], "q = (1/2, 1/2, 1/2)": [64, 64, 79, 79, 99, 99, 123, 123, 133, 133, 143, 143, 161, 161, 194, 194, 217, 217, 233, 233, 250, 250, 356, 356, 401, 401, 462, 462, 530, 530, 553, 553, 617, 617, 692, 692, 754, 754, 779, 779, 885, 885, 930, 930, 944, 944, 999, 999, 1089, 1089, 1126, 1126, 1146, 1146, 1177, 1177, 1267, 1267, 1280, 1280, 1332, 1332, 1359, 1359, 1375, 1375, 1421, 1421, 1440, 1440, 1506, 1506, 1566, 1566, 1603, 1603, 1661, 1661, 1677, 1677, 1701, 1701, 2462, 2462, 3052, 3052, 3075, 3075, 3091, 3091, 3125, 3125, 3146, 3146, 3160, 3160], "q = (1/2, 1/2, 0)": [68, 68, 78, 78, 93, 93, 108, 108, 127, 127, 146, 146, 164, 164, 180, 180, 197, 197, 208, 208, 286, 286, 383, 383, 396, 396, 461, 461, 527, 527, 554, 554, 610, 610, 676, 676, 769, 769, 788, 788, 881, 881, 914, 914, 951, 951, 1002, 1002, 1089, 1089, 1126, 1126, 1147, 1147, 1175, 1175, 1266, 1266, 1282, 1282, 1320, 1320, 1357, 1357, 1374, 1374, 1430, 1430, 1440, 1440, 1504, 1504, 1565, 1565, 1611, 1611, 1657, 1657, 1678, 1678, 1713, 1713, 2441, 2441, 3052, 3052, 3074, 3074, 3090, 3090, 3125, 3125, 3146, 3146, 3161, 3161]}, "dispersion_cm-1": {"(ζ, 0, 0)": {"ζ = 0": [0, 0, 0, 47, 91, 99, 105, 107, 111, 127, 139, 148, 152, 162, 165, 166, 190, "…", 3125, 3143, 3146, 3151, 3185], "ζ = 1/4*": [33, 48, 61, 69, 95, 99, 101, 107, 124, 130, 142, 146, 156, 159, 166, "…", 3126, 3145, 3146, 3151, 3179], "ζ = 1/2": [44, 77, 82, 84, 91, 96, 97, 102, 121, 138, 141, 149, 154, 161, 177, "…", 3126, 3146, 3146, 3153, 3171]}, "(0, ζ, 0)": {"ζ = 0": [0, 0, 0, 47, 92, 99, 105, 107, 110, 133, 139, 148, 150, 159, 165, 166, 187, "…", 3123, 3144, 3145, 3153, 3159], "ζ = 1/4*": [27, 38, 42, 63, 86, 99, 105, 107, 117, 125, 136, 143, 144, 145, 170, "…", 3123, 3145, 3145, 3154, 3158], "ζ = 1/2": [48, 48, 68, 68, 93, 93, 110, 110, 116, 116, 134, 134, 137, 137, 174, 174, 200, 200, 245, 245, 287, 287, 374, 374, 402, 402, 463, 463, 526, 526, "…", 3075, 3075, 3094, 3094, 3123, 3123, 3145, 3145, 3156, 3156]}, "(0, 0, ζ)": {"ζ = 0": [0, 0, 0, 47, 91, 99, 105, 107, 110, 127, 139, 148, 151, 162, 165, 166, 188, "…", 3125, 3143, 3145, 3151, 3164], "ζ = 1/4*": [30, 35, 53, 78, 93, 96, 102, 106, 111, 123, 130, 139, 153, 158, 173, "…", 3125, 3144, 3145, 3152, 3162], "ζ = 1/2": [52, 55, 57, 71, 85, 98, 100, 106, 115, 123, 130, 141, 154, 166, 187, "…", 3125, 3144, 3145, 3154, 3161]}}, "density_of_states": {"bin_width_cm-1": 200, "percent_of_modes": [17, 9, 7, 8, 7, 10, 10, 9, 8, 0, 0, 0, 2, 0, 0, 12]}, "mean_frequency_cm-1": 1154, "mean_frequency_by_element_cm-1": {"C": 924, "H": 1726, "O": 487, "N": 736}, "debye_temperature_of_the_mean_frequency_K": 2214, "widest_gap_cm-1": 717, "branch_groups": [{"branches": 22, "range_cm-1": [0, 311], "kinetic_energy_percent": {"O": 59, "C": 22, "N": 11}}, {"branches": 4, "range_cm-1": [346, 437], "kinetic_energy_percent": {"O": 36, "H": 23, "N": 22, "C": 19}}, {"branches": 2, "range_cm-1": [455, 488], "kinetic_energy_percent": {"O": 57, "H": 21, "C": 16}}, {"branches": 2, "range_cm-1": [522, 533], "kinetic_energy_percent": {"H": 90}}, {"branches": 2, "range_cm-1": [548, 568], "kinetic_energy_percent": {"O": 33, "C": 29, "H": 20, "N": 18}}, {"branches": 2, "range_cm-1": [610, 621], "kinetic_energy_percent": {"O": 42, "C": 41, "H": 16}}, {"branches": 2, "range_cm-1": [669, 700], "kinetic_energy_percent": {"C": 48, "O": 36, "H": 16}}, {"branches": 4, "range_cm-1": [752, 790], "kinetic_energy_percent": {"C": 58, "O": 32}}, {"branches": 2, "range_cm-1": [878, 892], "kinetic_energy_percent": {"C": 40, "H": 26, "O": 17, "N": 16}}, {"branches": 2, "range_cm-1": [912, 932], "kinetic_energy_percent": {"C": 49, "O": 29, "H": 19}}, {"branches": 2, "range_cm-1": [943, 955], "kinetic_energy_percent": {"C": 42, "O": 28, "H": 28}}, {"branches": 2, "range_cm-1": [999, 1009], "kinetic_energy_percent": {"C": 47, "H": 42}}, {"branches": 2, "range_cm-1": [1085, 1092], "kinetic_energy_percent": {"C": 65, "H": 20, "N": 12}}, {"branches": 2, "range_cm-1": [1120, 1130], "kinetic_energy_percent": {"H": 88}}, {"branches": 2, "range_cm-1": [1143, 1152], "kinetic_energy_percent": {"H": 84}}, {"branches": 2, "range_cm-1": [1169, 1184], "kinetic_energy_percent": {"H": 80}}, {"branches": 4, "range_cm-1": [1264, 1286], "kinetic_energy_percent": {"H": 65, "C": 26}}, {"branches": 6, "range_cm-1": [1317, 1378], "kinetic_energy_percent": {"H": 53, "C": 32, "O": 12}}, {"branches": 4, "range_cm-1": [1416, 1445], "kinetic_energy_percent": {"H": 52, "C": 32, "O": 15}}, {"branches": 2, "range_cm-1": [1500, 1508], "kinetic_energy_percent": {"H": 71, "C": 21}}, {"branches": 2, "range_cm-1": [1533, 1573], "kinetic_energy_percent": {"H": 69, "C": 16}}, {"branches": 8, "range_cm-1": [1589, 1720], "kinetic_energy_percent": {"H": 56, "C": 30, "O": 13}}, {"branches": 2, "range_cm-1": [2437, 2543], "kinetic_energy_percent": {"H": 90}}, {"branches": 4, "range_cm-1": [3044, 3077], "kinetic_energy_percent": {"H": 94}}, {"branches": 4, "range_cm-1": [3088, 3133], "kinetic_energy_percent": {"H": 93}}, {"branches": 4, "range_cm-1": [3143, 3185], "kinetic_energy_percent": {"H": 92}}], "zero_point_energy_meV_per_atom": 214.6, "vibrational_free_energy_meV_per_atom": {"50 K": 214, "100 K": 213, "200 K": 208, "298 K": 200, "600 K": 155, "1000 K": 61}, "vibrational_entropy_J_per_K_mol_atoms": {"50 K": 1.0, "100 K": 3.1, "200 K": 6.8, "298 K": 9.9, "600 K": 18.2, "1000 K": 27.0}, "isochoric_heat_capacity_J_per_K_mol_atoms": {"50 K": 2.0, "100 K": 4.1, "200 K": 6.8, "298 K": 9.1, "600 K": 15.0, "1000 K": 19.2}, "isochoric_specific_heat_at_298_K_J_per_g_K": 1.09, "mean_on_site_force_constant_N_per_m": {"C": 849, "H": 230, "O": 448, "N": 952}, "rms_displacement_along_one_axis_at_298_K_Å": {"C": 0.122, "H": 0.182, "O": 0.159, "N": 0.122}, "rms_displacement_along_one_axis_at_0_K_Å": {"C": 0.061, "H": 0.13, "O": 0.075, "N": 0.065}, "rms_displacement_by_axis_at_298_K_Å": {"C": {"a": 0.138, "b": 0.124, "c": 0.095}, "H": {"a": 0.197, "b": 0.185, "c": 0.161}, "O": {"a": 0.145, "b": 0.199, "c": 0.118}, "N": {"a": 0.127, "b": 0.127, "c": 0.107}}}, "ground_state": {"method": "r²SCAN+rVV10", "program": "dft", "energy_above_hull_meV_per_atom": 109, "magnetic_order": "none"}, "notes_on_the_results": {"notes": ["For the interpolation, each force constant, apart from the dipoles' part, which is summed by Ewald's method, is shared among its pair's periodic images, with weights that fall as the seventh power of their distance, and the shares are then adjusted to meet Born and Huang's conditions of rotational invariance and zero stress. That leaves the modes at the superlattice's own wavevectors as they were calculated.", "Calculated apart, the lowest mode is 19 cm⁻¹ at q = (1/8, 0, 0), where the interpolation gives 19.", "The zone's boundary is listed only where a wave doubles the cell. The softest mode there has 80% of its kinetic energy on O and 13% on C. O moves furthest.", "The displacements are rough, since they rest on long waves that slide layers, chains or molecules past one another.", "The dispersion's lines are in the reciprocal axes of the conventional cell, and run from Γ up to the wave that doubles the primitive cell. A point with * is interpolated, which is least sure for the lowest branches, and can make a real mode imaginary, or an imaginary one real. At ζ = 0 the longitudinal modes have their shift for that direction. Only the lowest and the highest modes are listed, and … stands for the rest."]}, "run_times": {"this_property": ["r²SCAN+rVV10 single point, 482 runs: from 5 s (32 atoms, 48 k-points) to 2.4 min (256 atoms, 12 k-points) on 16 vCPUs, summing to 3.3 h.", "r²SCAN DFPT permittivity and Born charges with their ground state (32 atoms, 36 k-points, further k-points of its own for the field's response): 16 s on 16 vCPUs (Intel Xeon).", "phonopy, phonon spectrum and thermal properties from given force constants (32 atoms): 39 s on 4 vCPUs (Intel Xeon).", "phonopy, phonon spectrum and thermal properties from given force constants (32 atoms): 2.6 min on 1 vCPU (Intel Xeon).", "phonopy, phonon density of states from given force constants (32 atoms): 48 s on 1 vCPU (Intel Xeon).", "phonopy, phonon dispersion from given force constants (32 atoms): 2 s on 1 vCPU (Intel Xeon).", "Together these used 53 vCPU-hours."]}}